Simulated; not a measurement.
{"film": "amorphous In–Ga oxide (In:Ga = 1:5)", "defect": "one added H", "method": "Plane-wave PAW DFT in VASP 6.6.1, with the potentials In_d, Ga_d_GW, Zn, O and H, at 450 eV, in a periodic amorphous cell of about 72 metal atoms, made self-consistent at the one k-point (¼, ¼, ¼). Each run begins with a rough one in PBEsol, which in a charged cell gives a BRMIX warning, as it starts from neutral atoms. Every run is a single point at a structure that r²SCAN relaxed in our DFT code, in a cell that a learned potential had quenched. A defect's structure is a minimum from a search about one site. It needn't be the lowest there, nor its charge the stable one. The cell has one defect for about 100 O, and a uniform background cancels any charge. Its O are matched to the perfect film's by the least movement, which also names any vacant site, and a distance from the defect is from the nearest of that site and its H. The O K edge is the absorption of X-rays by one O's 1s electron, in the dipole approximation, as the mean of three polarisations. The cell is made self-consistent, without spin, with a whole 1s electron or half of one taken from that O and from the cell, in the meta-GGA r²SCAN or LAK. With that density held, the empty levels are found at four special k-points. A line's energy is its level, plus the cost in total energy of the whole hole in the same functional, plus one constant for each method, which puts crystalline ZnO's highest peak at 537.6 eV, the median of seven published spectra, which span 1.1 eV. Lines are Gaussians, 1 eV wide at half height, and there are no vibrations or excitations of a second electron. Everything is for 528 to 548 eV. The edge is where the cross-section first reaches 0.25 Mb, the mean energy is weighted by it, and a peak is a maximum that stands out by 3% of the highest. An initial-state shift is the depth of r²SCAN's 1s level with no hole, less the mean in the perfect cell. For that, the levels of the half of the atoms that lie furthest from the defect are aligned with the perfect cell's. The O is the hydroxyl's, or at a vacancy the one within 4 Å whose level the vacancy changes most, up or down. It's compared with the O at the same site of the perfect film. A film's spectrum would be the mean over all its O. The initial-state shifts aren't corrected for the charged defect's periodic images or background. In, Ga and Zn count as bonded to O within 2.65, 2.35 and 2.5 Å, and to H within 2.45, 2.2 and 2.25, and H to O within 1.3. Sites with no such form, which can be most of them, give no value. Two sites that lead to one form count once, and a quantity is over those that have it in all its methods.", "film's_making": "The film is modelled by 8 cubic, periodic and stoichiometric cells of 180 atoms, with no surface and no hydrogen of their own. A learned potential cooled each from a melt, at 10 K/ps from 1,900 to 700 K, at no pressure. r²SCAN relaxed the cells to zero pressure, though a cube keeps a shear stress of about 1 GPa, and aged them: it put a vacancy (neutral, and +2) or a proton at each O, or a hydride beside each metal atom, relaxed, undid that and relaxed again, and kept any form that was over 0.04 eV lower with no O–O or metal–metal bond. A wider search can still find lower ones. A sputtered or ALD film isn't made so, and its structure may differ.", "known_errors": "At three sites in r²SCAN with a whole hole, a 3×3×3 mesh in place of the four k-points changed the cross-section by 1% on average, and moved the edge and peaks by at most 0.1 eV, though a faint peak can come or go. No larger cell was tried, and no second code has repeated a spectrum.", "lab_check": "Six measured peaks of crystalline β-Ga₂O₃, In₂O₃ and Mg(OH)₂ were compared with our nearest ones. On the scale that we had fixed beforehand, from the highest peaks of ZnO and MgO, r²SCAN's with a whole hole were 1.0 eV off on average, or 30% of the peaks' spacing, which misses our bar of 15%. That matched different peaks of MgO, so after seeing the spectra we set the scale here on ZnO alone. On it the miss is 0.5 eV (15%) with a whole hole in either functional, which is no fresh test. Half a hole does as well on the oxides, but gives no separate first peak in the hydroxide. The heights weren't checked, and we found no measured spectrum of a film like these or of a defect.", "summary_of": "O K edges", "density_g/cm³": 5.5, "cells": 8, "the change from the perfect film in the edge of a hydroxyl's O at charge +1, in eV": {"values": 32, "how_many_of_those_are_of_a_form_that": {"leaves a lasting rearrangement of the film": 8, "lies over another that a wider search found at its site": 2}, "mean": {"r²SCAN, whole hole": 1.72, "r²SCAN, half a hole": 1.85, "LAK, whole hole": 1.79}, "standard_deviation": {"r²SCAN, whole hole": 0.48, "r²SCAN, half a hole": 0.55, "LAK, whole hole": 0.49}, "least": {"r²SCAN, whole hole": 0.51, "r²SCAN, half a hole": 0.58, "LAK, whole hole": 0.61}, "most": {"r²SCAN, whole hole": 2.74, "r²SCAN, half a hole": 3.29, "LAK, whole hole": 2.76}, "mean_by_the_atom's_neighbours,_or_for_a_hydroxyl's_H_by_its_O's": {"Ga2 (14 values)": {"r²SCAN, whole hole": 1.8, "r²SCAN, half a hole": 2.01, "LAK, whole hole": 1.85}, "In2Ga (5 values)": {"r²SCAN, whole hole": 2.02, "r²SCAN, half a hole": 2.17, "LAK, whole hole": 2.1}, "InGa (9 values)": {"r²SCAN, whole hole": 1.4, "r²SCAN, half a hole": 1.44, "LAK, whole hole": 1.5}, "InGa2 (4 values)": {"r²SCAN, whole hole": 1.78, "r²SCAN, half a hole": 1.82, "LAK, whole hole": 1.87}}}, "the change from the perfect film in the mean energy of a hydroxyl's O at charge +1, in eV": {"values": 32, "how_many_of_those_are_of_a_form_that": {"leaves a lasting rearrangement of the film": 8, "lies over another that a wider search found at its site": 2}, "mean": {"r²SCAN, whole hole": 0.93, "r²SCAN, half a hole": 1.32, "LAK, whole hole": 0.96}, "standard_deviation": {"r²SCAN, whole hole": 0.23, "r²SCAN, half a hole": 0.23, "LAK, whole hole": 0.24}, "least": {"r²SCAN, whole hole": 0.53, "r²SCAN, half a hole": 0.88, "LAK, whole hole": 0.57}, "most": {"r²SCAN, whole hole": 1.45, "r²SCAN, half a hole": 1.83, "LAK, whole hole": 1.53}, "mean_by_the_atom's_neighbours,_or_for_a_hydroxyl's_H_by_its_O's": {"Ga2 (14 values)": {"r²SCAN, whole hole": 0.98, "r²SCAN, half a hole": 1.39, "LAK, whole hole": 1.0}, "In2Ga (5 values)": {"r²SCAN, whole hole": 0.86, "r²SCAN, half a hole": 1.31, "LAK, whole hole": 0.89}, "InGa (9 values)": {"r²SCAN, whole hole": 0.93, "r²SCAN, half a hole": 1.3, "LAK, whole hole": 0.97}, "InGa2 (4 values)": {"r²SCAN, whole hole": 0.82, "r²SCAN, half a hole": 1.18, "LAK, whole hole": 0.85}}}, "the edge of a hydroxyl's O at charge +1, in eV": {"values": 32, "how_many_of_those_are_of_a_form_that": {"leaves a lasting rearrangement of the film": 8, "lies over another that a wider search found at its site": 2}, "mean": {"r²SCAN, whole hole": 533.89, "r²SCAN, half a hole": 534.08, "LAK, whole hole": 533.93}, "standard_deviation": {"r²SCAN, whole hole": 0.36, "r²SCAN, half a hole": 0.46, "LAK, whole hole": 0.35}, "least": {"r²SCAN, whole hole": 533.21, "r²SCAN, half a hole": 533.27, "LAK, whole hole": 533.32}, "most": {"r²SCAN, whole hole": 534.88, "r²SCAN, half a hole": 535.27, "LAK, whole hole": 534.87}, "mean_by_the_atom's_neighbours,_or_for_a_hydroxyl's_H_by_its_O's": {"Ga2 (14 values)": {"r²SCAN, whole hole": 534.1, "r²SCAN, half a hole": 534.43, "LAK, whole hole": 534.11}, "In2Ga (5 values)": {"r²SCAN, whole hole": 533.7, "r²SCAN, half a hole": 533.79, "LAK, whole hole": 533.75}, "InGa (9 values)": {"r²SCAN, whole hole": 533.69, "r²SCAN, half a hole": 533.78, "LAK, whole hole": 533.75}, "InGa2 (4 values)": {"r²SCAN, whole hole": 533.87, "r²SCAN, half a hole": 533.92, "LAK, whole hole": 533.91}}}, "the mean energy of a hydroxyl's O at charge +1, in eV": {"values": 32, "how_many_of_those_are_of_a_form_that": {"leaves a lasting rearrangement of the film": 8, "lies over another that a wider search found at its site": 2}, "mean": {"r²SCAN, whole hole": 539.66, "r²SCAN, half a hole": 540.45, "LAK, whole hole": 539.66}, "standard_deviation": {"r²SCAN, whole hole": 0.19, "r²SCAN, half a hole": 0.21, "LAK, whole hole": 0.18}, "least": {"r²SCAN, whole hole": 539.08, "r²SCAN, half a hole": 539.8, "LAK, whole hole": 539.08}, "most": {"r²SCAN, whole hole": 539.95, "r²SCAN, half a hole": 540.76, "LAK, whole hole": 539.96}, "mean_by_the_atom's_neighbours,_or_for_a_hydroxyl's_H_by_its_O's": {"Ga2 (14 values)": {"r²SCAN, whole hole": 539.73, "r²SCAN, half a hole": 540.56, "LAK, whole hole": 539.72}, "In2Ga (5 values)": {"r²SCAN, whole hole": 539.44, "r²SCAN, half a hole": 540.2, "LAK, whole hole": 539.46}, "InGa (9 values)": {"r²SCAN, whole hole": 539.65, "r²SCAN, half a hole": 540.43, "LAK, whole hole": 539.66}, "InGa2 (4 values)": {"r²SCAN, whole hole": 539.67, "r²SCAN, half a hole": 540.42, "LAK, whole hole": 539.69}}}}